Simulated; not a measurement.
{"formula": "CuNb3O8", "space_group": "P2_1/c", "property": "the gap in a hybrid whose exact exchange follows the crystal's screening at every distance", "method": {"name": "a range-separated dielectric-dependent hybrid, starting from the crystal as relaxed in r²SCAN", "program": "dft", "run_in": "DD-RSH-CAM with spin–orbit coupling", "in_general": "DD-RSH-CAM (Chen et al., 2018, Phys. Rev. Materials 2, 073803) has full exact exchange at short range, and at long range a share 1/ε∞, by r²SCAN. Elements beyond Ni bring spin–orbit coupling, except beside some lanthanides. Zero-point motion is omitted. On 37 semiconductors without O or Cu, at measured cells, its mean error was 0.16 eV, and plain HSE06's 0.22. Many oxides' gaps are 0.5 to 1 eV too wide. The DFT code gives the permittivity, the screening and the levels. Our own scripts fit the range, and find the band edges, taking levels between the k-mesh's points from a like hybrid of shorter range.", "caveats": ["Where a band edge is made of d levels whose shell isn't full, DD-RSH-CAM's gap can be far too wide: by 1 to 3 eV in the monoxides from MnO to NiO (Liu et al., 2020, J. Phys.: Condens. Matter 32, 015502). In our tests it is 0.7 eV too wide in TiO₂, whose shell is empty, and in LiCoO₂, whose cobalt has no moment, it is 6.5 eV where HSE06 gives 4.2. In our tests DD-RSH-CAM gives Cu₂O its measured gap, but makes those of CuCl, CuBr and CuI 0.5 to 0.8 eV too wide."]}, "notes": ["The DFT code calculated the crystal as relaxed in r²SCAN, with no atom moved, and made its orbitals self-consistent in the dielectric-dependent hybrid DD-RSH-CAM. Here its share of exact exchange falls from 100% at short range to 11.6% at long range, and the rest is PBE's. The share is half way down when two electrons are 0.35 Å apart.", "Where a band edge is made of d levels whose shell isn't full, DD-RSH-CAM's gap can be far too wide: by 1 to 3 eV in the monoxides from MnO to NiO (Liu et al., 2020, J. Phys.: Condens. Matter 32, 015502). In our tests it is 0.7 eV too wide in TiO₂, whose shell is empty, and in LiCoO₂, whose cobalt has no moment, it is 6.5 eV where HSE06 gives 4.2. In our tests DD-RSH-CAM gives Cu₂O its measured gap, but makes those of CuCl, CuBr and CuI 0.5 to 0.8 eV too wide."], "structure": {"cell": {"a": 7.523, "b": 5.047, "c": 15.314, "beta": 107.35}, "sites": [["Cu", "4e", 0.2409, 0.244, 0.0801], ["Nb", "4e", 0.0164, 0.7448, 0.1645], ["Nb", "4e", 0.2478, 0.7494, 0.4242], ["Nb", "4e", 0.4911, 0.2378, 0.3324], ["O", "4e", 0.0032, 0.0692, 0.0987], ["O", "4e", 0.0849, 0.581, 0.7844], ["O", "4e", 0.1475, 0.0734, 0.4527], ["O", "4e", 0.2349, 0.6025, 0.1549], ["O", "4e", 0.2782, 0.0781, 0.8452], ["O", "4e", 0.3507, 0.6028, 0.5387], ["O", "4e", 0.416, 0.0724, 0.2182], ["O", "4e", 0.4585, 0.5737, 0.8995]], "relaxed_in": "r²SCAN", "starting_structure": "a calculated one from the Materials Project"}, "values": {"band_gap_by_DD-RSH-CAM_in_eV": 2.51, "excess_of_the_least_direct_gap_over_the_band_gap_by_DD-RSH-CAM_in_eV": 0.08, "electronic_permittivity_by_r²SCAN": 8.6, "inverse_range_of_the_screening_in_Å⁻¹": 1.36}, "notes_on_the_results": {"notes": ["The share at long range is the inverse of the electronic permittivity, which by perturbation theory in r²SCAN is 8.60, the mean of the principal values 7.68, 8.67 and 9.44.", "The inverse range, μ = 1.36 Å⁻¹, is fitted to the screening, as calculated at 1250 wavevectors in the random-phase approximation on r²SCAN's bands.", "Band gap in DD-RSH-CAM, with spin–orbit coupling: 2.51 eV, indirect, from the zone-boundary point k = (0.5, 0.5, −0.5) to a point near k = (0, 0.26, 0). The least direct gap is 2.60 eV, at a point near k = (0, 0.36, 0). Without the coupling the band gap is 2.54 eV. The change that the coupling makes was found on a coarser k-mesh. Here k is in the reciprocal axes of the conventional cell."]}, "run_times": {"this_calculation": ["r²SCAN DFPT permittivity and Born charges with their ground state (48 atoms, 48 k-points, further k-points of its own for the field's response): 6.0 min on 16 vCPUs (Intel Xeon).", "RPA@r²SCAN dielectric matrix at one q-point with its ground state (48 atoms, 2 k-points, 2,315 empty bands, 100 eV screening cutoff): 96 s on 16 vCPUs (AMD EPYC).", "DD-RSH-CAM single point (48 atoms, 32 k-points): 5.3 min on 32 vCPUs (AMD EPYC).", "DD-RSH-CAM single point (48 atoms, 8 k-points): 6.4 min on 16 vCPUs (AMD EPYC).", "DD-RSH-CAM's screened stand-in single point with band energies (48 atoms, 32 k-points, bands at 6 k-points): 11 min on 32 vCPUs (AMD EPYC).", "DD-RSH-CAM's screened stand-in single point with band energies (48 atoms, 8 k-points, bands at 7 k-points): 7.6 min on 16 vCPUs (Intel Xeon).", "r²SCAN+SOC single point with band energies (48 atoms, 24 k-points, with a search for the band edges over many further k-points): 38 s on 16 vCPUs (AMD EPYC).", "DD-RSH-CAM+SOC single point (48 atoms, 8 k-points): 25 min on 32 vCPUs (AMD EPYC).", "DD-RSH-CAM's screened stand-in+SOC single point with band energies (48 atoms, 8 k-points, bands at 2 k-points): 1.7 h on 8 vCPUs (Intel Xeon).", "Together these used 41 vCPU-hours."]}}